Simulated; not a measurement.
{"title": "NH₂N(CH₃)₂(g) → NH₂* + N(CH₃)₂*, at two bonded surface atoms (bare Ga and bare P) on GaP(110)", "sort": "dissociative adsorption", "process": "epitaxy on GaP from the vapour, or its doping, pretreatment or contamination", "equation": "NH₂N(CH₃)₂(g) → NH₂* + N(CH₃)₂*", "surface": "GaP(110): unreconstructed, and the face of cleavage rather than the usual one of growth. It is clean. The site is two bonded surface atoms (Ga and P), which are bare. In the equation, * marks a group on the surface.", "molecules": ["1,1-dimethylhydrazine"], "series": [{"series": "dissociative adsorption, as the reaction changes (crystal: GaP; face: (110); cover of the other sites: none; at two bonded surface atoms (bare Ga and bare P))", "what_changes": "the reaction", "here": "NH₂N(CH₃)₂(g) → NH₂* + N(CH₃)₂*"}, {"series": "dissociative adsorption, as the crystal changes (reaction: NH₂N(CH₃)₂(g) → NH₂* + N(CH₃)₂*; face: (110); cover of the other sites: none; site: two bonded surface atoms)", "what_changes": "the crystal", "here": "GaP, at two bonded surface atoms (bare Ga and bare P)"}], "method": {"slab": "The slab has 5 atomic layers, and was built at the bulk's r²SCAN+rVV10 lattice constants. Its lowest layer is held, as is the underside's ending of H. The top's reconstruction and cover were chosen, and weren't tested against others. For this record DFT relaxed all but the 24 held atoms of the slab's 72 (Ga₃₀P₃₀H₁₂), in a periodic cell of 11.53 by 10.87 Å at 90° (1.25 nm²) that is 25 Å high. Any DFT that went into making the slab beforehand, as for its lattice constants, was done in our DFT code, another plane-wave PAW code.", "dft": "Plane-wave PAW DFT in VASP 6.6.1, with a cutoff of 500 eV, a 2×2 mesh of k-points shifted from Γ by 0.5 and 0.5 of a step, Gaussian smearing of 0.02 eV and a dipole correction. Each gas is one molecule in a box, at the same cutoff. The PAW datasets are VASP's C_GW_new, Ga_d, H_GW, N_GW_new and P_h, whose projectors are applied in real space on slabs. Structures were converged on r²SCAN+rVV10's own forces, to 0.03 eV/Å unless a doubt says otherwise, by our optimiser, in which a learned potential only chooses the next point, or for some of this step's minima by a preconditioned L-BFGS on DFT's forces alone. Each energy is then a single point from a fresh start, with its total moment held at a whole number. Where a closed shell on a slab had orbitals that polarise easily, or a narrow gap, a start with opposed moments was tried too, and a triplet if that won, if the gap was narrow or, in r²SCAN+rVV10, if one atom had filled and empty levels close together. A molecule with a small gap was tried at other total moments. Other methods began from r²SCAN+rVV10's moments, and on a slab kept an open shell's total. The lowest state is given, and that search can miss a lower one. The values in HSE06-D3(BJ), rev-vdW-DF2 and RPBE are such single points on r²SCAN+rVV10's structures, and not those methods' own minima or saddles. RPBE has no dispersion term, so can put a state that dispersion binds, as it does a large adsorbed molecule, far too high. Short launches in RPBE start each run, seed its spins, and print the charges of r²SCAN+rVV10's orbitals, which they then hold still. Their energies and forces, of which VASP can warn, aren't used.", "search": "Paths were searched with the potential PET-MAD (PET-MAD-S 1.6, learned from r²SCAN without spin), with D3(BJ) added. From 2 choices of reacting atoms it relaxed 100 poses with the bonds half made, tried to climb from 13 of them to saddles, and drove the bonds from 10 other starts, and found 17 paths, repeats included. The choices were of these sorts: NH₂ goes to the Ga atom and N(CH₃)₂ to the P atom; NH₂ goes to the P atom and N(CH₃)₂ to the Ga atom. 3 of the lowest paths were then tried in DFT. The record gives one that runs downhill from the gas if there is one, and otherwise the lowest, preferring those without side reactions. Each saddle has a negative curvature in DFT, and was followed down on both sides. A lower path, or another reaction altogether, may exist. Any barrier between the gas and the path's start wasn't searched for in DFT.", "zero_point_terms": "They are harmonic, from the vibrations of 18 atoms at and around the reacting bonds, with all the others held. Each is for r²SCAN+rVV10's own states, and needn't suit a method whose value is between others. DFT's are from central differences of 0.03 Å, which soften the turning of an X–H, so that a free H₂'s or HF's reads up to about 200i cm⁻¹. "}, "known_errors": ["This sort of step missed our check against measurements. Against 3 measured activation energies of hydrides' and HCl's sticking on Si(001) and Ge(001), with zero-point terms added and the lowest of our mechanisms for each, r²SCAN+rVV10 was off by 0.33 eV on average (98% of their mean size), and too low in each. On the same structures the error was 0.26 eV (77%) in HSE06-D3(BJ), 0.21 eV (62%) in rev-vdW-DF2, 0.19 eV (57%) in RPBE. An apparent activation energy of sticking is only a rough measure of the saddle's energy from the gas. These checks, and any counts of repeated searches, are from calculations in our DFT code, another code. On our DFT code's structures for 81 cases, VASP's barriers and energies differed from that code's by a mean 0.016 eV in r²SCAN+rVV10 (1.4% of their mean size), by 0.009 eV or less in HSE06-D3(BJ) and RPBE (under 1%), and by 0.031 eV in rev-vdW-DF2 (3%). In the 38 quickest of 64 cases that were repeated whole, r²SCAN+rVV10's values differed by a median 0.013 eV (1%). But three of those searches ended with another path or site, and had values up to fourfold, or 1.5 eV, apart.", "In 94 random steps of this kind, a second search with two to four times the tries found a path more than 0.1 eV lower, or one with no barrier, in 6, where barriers averaged 1.0 eV. Six slower ones hadn't ended, and neither search can find a mechanism that wasn't among its routes.", "In our DFT code, a finer k-mesh moved barriers and reaction energies by under 0.01 eV on average (under 1%), and by 0.17 eV at most.", "Energies are electronic ones, extrapolated to no smearing, with no zero-point, thermal or entropy terms and no spin–orbit coupling. They hold for this slab and coverage, and the slab's size wasn't varied for this case."], "doubts": ["Some of these results are doubtful; see the notes after them."], "reacting_bonds": {"site_and_mechanism": "NH₂ goes to the Ga atom and N(CH₃)₂ to the P atom", "bonds_to_form": ["N73–Ga5", "N74–P2"], "bonds_to_break": ["N73–N74"]}, "outcome": "One saddle was found on the path.", "values": [{"quantity": "barrier", "definition": "The energy of the saddle less that of the path's start.", "eV": null}, {"quantity": "saddle's energy from the gas", "definition": "The energy of the saddle less that of the reactants apart. It's negative where the saddle lies below the gas's level.", "eV": null}, {"quantity": "reverse barrier", "definition": "The energy of the saddle less that of the path's end.", "eV": null}, {"quantity": "adsorption energy", "definition": "The energy of the path's start less that of the reactants apart. It's negative where the gas binds, before it reacts. Only places near the reacting sites were searched.", "eV": {"r²SCAN+rVV10": -1.59, "HSE06-D3(BJ)": -1.61, "rev-vdW-DF2": -1.42, "RPBE": -0.64}, "agreement": "The slab's 3 methods with dispersion agree on the sign, and span 0.19 eV, or 12% of r²SCAN+rVV10's value. RPBE, without dispersion, has the same sign as r²SCAN+rVV10.", "zero_point_term_to_add_eV": {"r²SCAN+rVV10": 0.07}}, {"quantity": "reaction energy", "definition": "The energy of the path's end less that of the reactants apart. It's negative where the step releases energy. The product is the minimum in which this path ends, and may not be the lowest.", "eV": {"r²SCAN+rVV10": -2.0, "HSE06-D3(BJ)": -2.02, "rev-vdW-DF2": -1.81, "RPBE": -0.88}, "agreement": "The slab's 3 methods with dispersion agree on the sign, and span 0.21 eV, or 10% of r²SCAN+rVV10's value. RPBE, without dispersion, has the same sign as r²SCAN+rVV10.", "zero_point_term_to_add_eV": {"r²SCAN+rVV10": -0.03}}], "notes": ["A separate search over sites and conformers found no product of this equation alone that lies more than 0.05 eV below this path's.", "No rate is given, since the barrier or the vibrations that were calculated don't support one.", "HSE06-D3(BJ)'s exact exchange is on VASP's coarser grid (PRECFOCK = Fast). "], "states": {"about": "All of these are r²SCAN+rVV10's, unless a key names another method. An atom's number is its place in the cell, and a bonded neighbour is any atom within about 1.3 times the sum of the covalent radii, which at a saddle can be a mere contact. Energies count from the surface before the step, with any arriving gas far away. An imaginary wavenumber is from DFT's curvature along a direction that the optimiser's model gave, so its size is roughly a lower limit. An atom's moment is that within its Voronoi cell. A slab's gap and edges are those of the whole thin slab at its k-points, surface states and underside included, so they aren't the material's own. Those points omit Γ, so they can overstate even the slab's gap, and serve only to compare states. Where a molecule has no bound empty level, its LUMO is a state of its box. The dipole is the whole cell's, and is positive where its positive end is on top. Bader's charges are from VASP's smooth valence density, in basins that critic2 found, and in tests lay up to 0.23 e from those of our DFT code (about 6% of Si's, and 10% of H's). ", "in_order": [{"state": "the surface before the step", "is": "a minimum", "bonded_neighbours_Å": {"P2": "Ga5 2.31, Ga4 2.31, Ga14 2.37", "Ga5": "P2 2.31, P3 2.31, P17 2.32"}, "bader_charges_e": {"P2": -0.77, "Ga5": 0.8}, "gap_eV": {"r²SCAN+rVV10": 1.87, "HSE06-D3(BJ)": 2.34}, "band_edges_from_the_vacuum_eV": {"r²SCAN+rVV10": {"highest_filled": -5.79, "lowest_empty": -3.92}, "HSE06-D3(BJ)": {"highest_filled": -6.03, "lowest_empty": -3.69}}, "dipole_e_Å": -0.24}, {"state": "the arriving gas", "is": "a molecule of C₂H₈N₂", "lengths_Å": {"N73–N74": 1.43}, "bonded_neighbours_Å": {"N73": "H83 1.02, H84 1.03, N74 1.43", "N74": "N73 1.43, C75 1.45, C79 1.45"}, "bader_charges_e": {"N73": -0.8, "N74": -0.75}, "homo_lumo_gap_eV": {"r²SCAN+rVV10": 5.08, "HSE06-D3(BJ)": 5.55}}, {"state": "the path's start", "is": "a minimum", "energy_eV": -1.59, "lengths_Å": {"N73–Ga5": 2.1, "N74–P2": 3.67, "N73–N74": 1.44}, "bonded_neighbours_Å": {"P2": "Ga4 2.30, Ga5 2.34, Ga14 2.35", "Ga5": "N73 2.10, P2 2.34, P3 2.35, P17 2.36", "N73": "H83 1.03, H84 1.04, N74 1.44, Ga5 2.10", "N74": "N73 1.44, C75 1.45, C79 1.46"}, "bader_charges_e": {"P2": -0.79, "Ga5": 0.97, "N73": -0.92, "N74": -0.74, "sum over the atoms from the gas": 0.11}, "gap_eV": {"r²SCAN+rVV10": 1.9, "HSE06-D3(BJ)": 2.38}, "dipole_e_Å": 0.34}, {"state": "the saddle", "is": "a saddle", "lengths_Å": {"N73–Ga5": 1.98, "N74–P2": 2.14, "N73–N74": 2.07}, "angles_deg": {"N74–N73–Ga5": 85, "N73–N74–P2": 102}, "imaginary_wavenumber_per_cm": 438, "bonded_neighbours_Å": {"P2": "N74 2.14, Ga4 2.29, Ga5 2.39, Ga14 2.42", "Ga5": "N73 1.98, P17 2.33, P3 2.34, P2 2.39", "N73": "H84 1.02, H83 1.02, Ga5 1.98", "N74": "C79 1.45, C75 1.46, P2 2.14"}, "bader_charges_e": {"P2": -0.5, "Ga5": 1.05, "N73": -1.14, "N74": -0.86, "sum over the atoms from the gas": -0.2}, "moments_muB": {"cell": 0.0, "N73": 0.32, "P2": -0.21, "N74": 0.11, "Ga14": -0.11}, "gap_eV": {"r²SCAN+rVV10": 0.87, "HSE06-D3(BJ)": 1.37}, "dipole_e_Å": 0.51}, {"state": "the path's end", "is": "a minimum", "energy_eV": -2.0, "lengths_Å": {"N73–Ga5": 1.87, "N74–P2": 1.72, "N73–N74": 3.81}, "bonded_neighbours_Å": {"P2": "N74 1.72, Ga4 2.33, Ga14 2.38, Ga5 2.43", "Ga5": "N73 1.87, P3 2.35, P17 2.39, P2 2.43", "N73": "H84 1.02, H83 1.02, Ga5 1.87", "N74": "C75 1.46, C79 1.47, P2 1.72"}, "bader_charges_e": {"P2": 0.16, "Ga5": 1.09, "N73": -1.37, "N74": -1.44, "sum over the atoms from the gas": -1.15}, "gap_eV": {"r²SCAN+rVV10": 1.74, "HSE06-D3(BJ)": 2.3}, "dipole_e_Å": -0.02}]}, "structures": {"about": "Positions in Å of the reacting groups and the atoms that hold them, with the vacuum along +z. The slab is periodic in its plane, so two bonded atoms may be printed a cell apart. The minima and saddles are r²SCAN+rVV10's.", "the saddle": "P2 3.88 1.29 15.14; P3 7.71 1.17 15.17; Ga4 1.92 2.30 14.52; Ga5 5.87 2.58 14.85; Ga14 3.79 -0.05 13.13; P17 5.78 4.02 13.02; N73 5.66 3.65 16.51; N74 4.21 2.27 17.01; C75 4.85 1.40 17.99; H76 4.15 0.63 18.32; H77 5.71 0.92 17.53; H78 5.16 1.98 18.87; C79 3.07 2.98 17.57; H80 2.27 2.27 17.84; H81 3.36 3.53 18.47; H82 2.67 3.69 16.82; H83 5.14 4.53 16.47; H84 6.39 3.70 17.22", "the path's end": "P2 3.85 1.36 14.94; P3 7.70 1.13 15.18; Ga4 1.78 2.34 14.50; Ga5 5.91 2.65 15.06; Ga14 3.85 -0.08 13.05; P17 5.77 3.98 13.08; N73 5.71 3.55 16.69; N74 3.58 0.41 16.35; C75 4.69 -0.46 16.73; H76 4.32 -1.22 17.43; H77 5.09 -0.95 15.85; H78 5.51 0.10 17.21; C79 3.09 1.16 17.51; H80 2.81 0.45 18.29; H81 3.85 1.85 17.90; H82 2.20 1.73 17.24; H83 5.12 4.37 16.62; H84 6.60 3.87 17.08"}, "notes_on_the_results": {"doubts": ["Another proposed path, which might be lower, came to nothing in DFT. It reacted in another way first.", "The single point of the saddle, whose energy is the one used, lies 0.09 eV below the run that made its structure, so the two are probably in different electronic states."]}, "run_times": ["relaxations with the learned potential PET-MAD and D3(BJ) (72 atoms): 32 s on 8 vCPUs (AMD EPYC).", "search for the step's paths with the learned potential PET-MAD and D3(BJ) (84 atoms): 2,184 s on 16 vCPUs (AMD EPYC).", "r²SCAN+rVV10 relaxation in VASP, with the learned potential PET-MAD choosing the steps, 4 runs (72 to 84 atoms): 681 to 2,471 s each on 32 vCPUs (AMD EPYC, Intel Xeon).", "r²SCAN+rVV10 single point in VASP, after a rough start in RPBE, 10 runs (72 to 84 atoms): 382 to 2,730 s each on 32 vCPUs (AMD EPYC, Intel Xeon).", "r²SCAN+rVV10 relaxation of a molecule in VASP, with the learned potential PET-MAD choosing the steps (12 atoms): 266 s on 8 vCPUs (AMD EPYC).", "r²SCAN+rVV10 single point of a molecule in VASP, after a rough start in RPBE (12 atoms): 103 s on 8 vCPUs (AMD EPYC).", "r²SCAN+rVV10 search for saddles and their ends in VASP, with the learned potential PET-MAD choosing the steps, 2 runs (84 atoms): 26,859 to 87,480 s each on 32 vCPUs (AMD EPYC).", "rev-vdW-DF2 single point of a molecule in VASP, after a rough start in RPBE (12 atoms): 57 s on 8 vCPUs (AMD EPYC).", "RPBE single point of a molecule in VASP, after a rough start in RPBE (12 atoms): 34 s on 8 vCPUs (AMD EPYC).", "HSE06-D3(BJ) single point of a molecule in VASP, after a rough start in RPBE (12 atoms): 45 s on 8 vCPUs (AMD EPYC).", "rev-vdW-DF2 single point in VASP, after a rough start in RPBE, 4 runs (72 to 84 atoms): 265 to 931 s each on 32 vCPUs (AMD EPYC, Intel Xeon).", "RPBE single point in VASP, after a rough start in RPBE, 4 runs (72 to 84 atoms): 186 to 603 s each on 32 vCPUs (AMD EPYC, Intel Xeon).", "HSE06-D3(BJ) single point in VASP, after a rough start in RPBE, 4 runs (72 to 84 atoms): 1,644 to 10,411 s each on 32 vCPUs (AMD EPYC, Intel Xeon).", "r²SCAN+rVV10 force constants by finite differences in VASP, 4 runs (72 to 84 atoms): 8,901 to 29,761 s each on 32 vCPUs (AMD EPYC, Intel Xeon).", "r²SCAN+rVV10 force constants by finite differences in VASP (12 atoms): 2,396 s on 8 vCPUs (AMD EPYC).", "search for the lowest product with the learned potential PET-MAD and D3(BJ) (84 atoms): 256 s on 16 vCPUs (Intel Xeon 6975P-C).", "r²SCAN+rVV10 relaxation in VASP, by a preconditioned L-BFGS, 3 runs (84 atoms): 1,970 to 5,725 s each on 32 vCPUs (AMD EPYC, Intel Xeon)."]}